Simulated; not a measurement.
{"formula": "K3PrTm2Se6", "space_group": "C2/m", "property": "effective masses", "method": {"name": "r²SCAN+rVV10 without spin–orbit coupling or phonons, as the bare bands' conductivity masses, averaged over each edge's carriers at 300 K", "program": "Our DFT code and BoltzTraP2 26.3.1", "known_error": "We have no test with 4f electrons in the core, and in our tests against HSE06 with spin–orbit coupling, r²SCAN's mean masses were 8% off for the electrons of 12 semiconductors and 13% off for the holes of nine, which were mostly too light."}, "notes": ["A carrier's mass is the harmonic mean over directions.", "The distance to the next band is the least at one k-point, among the states within 0.1 eV of the edge.", "Real 4f levels, which are left out, can lie within the gap, and then take the place of a band edge.", "Coordinates of k are in the reciprocal axes of the conventional cell.", "The remaining notes are on the crystal's structure and ground state.", "Pr and Tm are calculated as trivalent, with their 4f electrons held in the core, so those moments and levels are left out. Their PAW files are pslibrary's, regenerated with an added f projector that was set by agreement with VASP.", "Tm's empty 4f level may really lie below the conduction band, and narrow the gap.", "The gap in r²SCAN+rVV10 is usually too narrow, unless a real 4f level lies inside it."], "values": {"electron_mass_mₑ": 0.53, "electron_masses_by_direction_mₑ": {"along a": 0.47, "along b": 0.47, "normal to the ab plane": 0.72}, "electron_density_of_states_mass_mₑ": 1.4, "effective_density_of_conduction_states_at_300_K_per_cm3": 4.1e+19, "conduction_bottom_at": "zone-boundary point k = (0, 1, 0)", "distance_to_the_next_conduction_band_eV": 0.35, "hole_mass_mₑ": 0.71, "hole_masses_by_direction_mₑ": {"along a": 0.51, "along b": 0.52, "normal to the ab plane": 3.0}, "hole_density_of_states_mass_mₑ": 1.3, "effective_density_of_valence_states_at_300_K_per_cm3": 3.7e+19, "valence_top_at": "Γ", "distance_to_the_next_valence_band_eV": 0.0}, "structure": {"cell": {"a": 7.26, "b": 12.579, "c": 7.938, "beta": 107.8}, "sites": [["K", "2a", 0, 0, 0], ["K", "4g", 0, 0.3364, 0], ["Pr", "2d", 0, 0.5, 0.5], ["Tm", "4h", 0, 0.167, 0.5], ["Se", "4i", 0.2223, 0, 0.7076], ["Se", "8j", 0.2431, 0.3266, 0.7085]], "relaxed_in": "r²SCAN+rVV10", "starting_structure": "a calculated one from the Alexandria database"}, "ground_state": {"method": "r²SCAN+rVV10", "program": "our DFT code", "energy_above_hull_meV_per_atom": 8, "magnetic_order_without_4f_moments": "none"}, "repeats": [{"of": "a calculation of effective masses", "report": ["Carrier masses, on the structure that our DFT code relaxed, by BoltzTraP2 on VASP's bands in r²SCAN+rVV10 without spin–orbit coupling, whose gap is 2.25 eV. They are averaged over the carriers in all of a band edge's valleys at 300 K, with one relaxation time. Below, k is in the reciprocal axes of the conventional cell.", "Electrons, whose edge lies at the zone-boundary point k = (0, 1, 0): 0.47 mₑ along a, 0.47 along b and 0.73 normal to the ab plane, with a harmonic mean of 0.53. Their density-of-states mass, with all bands and valleys, is 1.39 mₑ. At the edge's own wavevector, the next band lies 1.23 eV higher. Among the states within 0.1 eV of the edge, that vertical distance falls to about 0.35 eV.", "Holes, whose edge lies at Γ: 0.51 mₑ along a, 0.52 along b and 3.02 normal to the ab plane, with a harmonic mean of 0.71. Their density-of-states mass, with all bands and valleys, is 1.31 mₑ. At the edge's own wavevector, the next band lies 0.01 eV lower. Among the states within 0.1 eV of the edge, that vertical distance falls to zero.", "Each run chooses its own uniform k-mesh, which here has 160 points, so part of any difference from another run may be the mesh's.", "The f projector that our DFT code uses for Pr and Tm was set by agreement with VASP, so the two codes aren't wholly independent here."], "run_times": {"this_calculation": ["BoltzTraP2, band interpolation and Boltzmann transport (12 atoms, 6 bands, 777 irreducible k-points): 34 s on 4 vCPUs (AMD EPYC)."]}}], "run_times": {"this_property": ["Our DFT code, r²SCAN+rVV10 single point with band energies, 6 runs (12 atoms, 30 k-points): from 11 s (bands at 53 k-points) to 51 s (bands at 320 k-points) on 16 vCPUs (Intel Xeon), summing to 3.2 min.", "BoltzTraP2, band interpolation and Boltzmann transport (12 atoms, 6 bands, 772 irreducible k-points): 31 s on 4 vCPUs (AMD EPYC).", "Together these used 53 vCPU-minutes."]}}